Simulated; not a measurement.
{"formula": "Y2PtSi", "space_group": "P2_1/m", "property": "optical response and colour of a metal", "method": {"name": "r²SCAN", "program": "dft", "known_error": "In our tests on 21 metals, its reflectance near 633 nm missed the measured one by 4 percentage points in the median, but by 19 to 28 in copper, TiN and AuAl₂, and in an earlier test by 38 in VN."}, "notes": ["The spectrum is that of independent particles, without local fields or spin–orbit coupling. The free electrons' damping isn't calculated, but taken as 0.1 eV. The transitions between bands are smeared by 0.1 eV, and their lifetimes, which would smooth peaks and dips, are left out.", "A reflectance is a flat surface's at normal incidence, and the colour is that of its mirror reflection in daylight. They and ε are means over polarisations. The film is free-standing and has that mean ε, and the sunlight is AM1.5G. The sphere is far smaller than the wavelength, and a value for a range is a mean over photon energy.", "The lowest plasmon is taken as the first energy at which ε₁ rises through zero with an ε₂ under 2, or under 5 if that zero is sharp. The strongest peak of energy loss can lie far higher. Over 8 eV ε₁ often grazes zero, so the plasmon can be many eV wide, and another zero could have counted. Its energy hasn't been tested against measurement."], "values": {"unscreened_plasma_energy_of_free_electrons_eV": 2.31, "least_unscreened_plasma_energy_over_polarisations_eV": 1.11, "polarisation_of_plasmon_and_onset": "in the direction in which the crystal conducts best", "lowest_plasmon_eV": 14.14, "interband_onset_eV": null, "reflectance_percent": {"450 nm": 41, "550 nm": 51, "633 nm": 54, "650 nm": 54}, "permittivity_at_633_nm": {"ε1": -1.3, "ε2": 19}, "interband_ε2": {"0.5 eV": 26, "0.75 eV": 24, "1 eV": 31, "1.25 eV": 34, "1.5 eV": 25, "2 eV": 18, "3 eV": 7.6, "5 eV": 8.6}, "plasmonic_quality_−ε1/ε2_at_633_nm": 0.07, "colour_CIELAB": {"L*": 77, "a*": 0, "b*": 10, "C*": 10}, "sunlight_absorbed_by_an_opaque_piece_percent": 47, "daylight_through_a_10_nm_film_percent": 31, "width_of_hyperbolic_range_eV": 0.0, "absorption_of_a_small_sphere_in_water_um2_per_um3": {"400 to 700 nm": 22, "700 to 1350 nm": 5.0}, "mean_interband_ε2_from_800_to_2500_nm": 28}, "structure": {"cell": {"a": 5.769, "b": 4.224, "c": 7.894, "beta": 110.59}, "sites": [["Y", "2e", 0.2172, 0.25, 0.4406], ["Y", "2e", 0.2216, 0.25, 0.9163], ["Pt", "2e", 0.6394, 0.25, 0.2855], ["Si", "2e", 0.662, 0.25, 0.7907]], "relaxed_in": "r²SCAN", "starting_structure": "a calculated one from the Alexandria database"}, "ground_state": {"method": "r²SCAN", "program": "dft", "energy_above_hull_meV_per_atom": 0, "magnetic_order": "none"}, "notes_on_the_results": {"notes": ["The free electrons' plasma energy is 2.31 eV (3.0 along c, 2.5 along b and 1.1 perpendicular to the bc plane). The plasmon is given for light polarised in the direction in which the crystal conducts best. That polarisation's ε₁ first rises through zero at 0.78 eV, but with an ε₂ of 26 that is too damped to count as a plasmon. The lowest zero that is sharp, or has little loss, is the plasmon at 14.14 eV.", "Up to 8 eV, the mean ε₂ of the transitions between bands has local peaks of 34 at 1.2 eV and 9.9 at 4.0 eV. For light polarised in the direction in which the crystal conducts best, the ε₂ of the transitions between bands is already over 1 at 0.3 eV, the lowest energy that is looked at, so no onset is given. A clear window, in which it stays under 1 just above the plasmon, is looked for only where the plasmon lies under 5 eV.", "At 633 nm, by axis, ε is −4.1 + 15i at 5° from c, −3.6 + 22i along b and 3.7 + 19i nearly perpendicular to the bc plane. Depending on the polarisation, the reflectance runs from 50 to 58%, a contrast of 8 points.", "Between 0.5 and 5 eV, a small sphere of it in water absorbs with its most prominent peak at 3.00 eV, where its cross-section for each volume is 32 μm² per μm³ and ε is 0.00 + 6.2i for the polarisation that absorbs most. By 5 eV that cross-section has risen further, to 47. The sphere's plasmon needs ε₁ near −3.5 and a small ε₂.", "From 5.18 eV to 6.29 eV, ε₁ is negative for one polarisation and positive for another, and that is the widest of several such stretches. But to count as hyperbolic it has to be larger in size than ε₂ in both, and no such range is 0.05 eV wide. Within that stretch it comes nearest at 5.31 eV, where ε is −1.8 + 11i along b and 1.3 + 8.4i nearly perpendicular to the ab plane."]}, "run_times": {"this_property": ["r²SCAN single point with independent-particle optics (8 atoms, 324 k-points, 126 bands, k·p interpolation between the k-points): 1.9 min on 4 vCPUs (Intel Xeon)."]}}